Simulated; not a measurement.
{"formula": "Ba2HfO4", "space_group": "I4/mmm", "property": "vacancy", "of": {"defect": "O vacancy", "site": ["O", "4e", 0, 0, 0.1561], "charge": 0}, "method": {"name": "r²SCAN supercell, relaxed in a fixed cell", "program": "dft", "known_error": "In 25 pure metals the vacancy's energy was 0.3 eV from the measured one on average and up to 1.1 eV off, and O's in twelve oxides 0.8 eV and up to 1.9; no alloy or metallic compound was checked, and of magnetic compounds only two oxides, whose O vacancies were 0.3 and 0.9 eV too high."}, "notes": ["It is in a supercell of 63 atoms that repeats every 11.1 Å.", "In the compound the chemical potential of O is at most its element's, and wherever it is lower, the vacancy costs less by as much.", "Only the neutral defect was calculated, though in a crystal with a gap a charged one may cost less.", "An element's sites are numbered in the order in which the structure lists them.", "The values leave out spin–orbit coupling.", "The remaining notes are on the crystal's structure and ground state.", "The gap in r²SCAN is typically 20 to 30% too narrow, by our tests."], "structure": {"cell": {"a": 4.166, "c": 13.482}, "sites": [["Ba", "4e", 0, 0, 0.3524], ["Hf", "2a", 0, 0, 0], ["O", "4c", 0, 0.5, 0], ["O", "4e", 0, 0, 0.1561]], "relaxed_in": "r²SCAN", "starting_structure": "a calculated one from the Materials Project"}, "values": {"formation_energy_with_its_atom_put_in_its_element_eV": 6.7, "the_same_with_no_atom_moved_eV": 6.83, "element_as": "O₂ molecules", "change_of_net_moment_muB": 0.0}, "ground_state": {"method": "r²SCAN", "program": "dft", "energy_above_hull_meV_per_atom": 0, "magnetic_order": "none"}, "notes_on_the_results": {"notes": ["Of the sites that DFT relaxed, the cheapest is O2.", "Relaxing moves the nearest atom, Hf, by 0.08 Å outwards.", "The crystal's gap in r²SCAN is 3.84 eV, and the vacancy leaves 2.0 electrons in it, about 3.3 eV above the valence band.", "A learned potential (PET-OMat) gave DFT its first guesses, and found no other low minimum by pushing the atoms around this vacancy. Also relaxed: O1, 0.29 eV higher (its largest move is O's 0.04 Å and its highest filled level lies about 2.9 eV above the valence band)."]}, "run_times": {"this_property": ["The learned potential PET-OMat, relaxations of a supercell with a vacancy (62 atoms, 2 defect positions): 26 s on 16 vCPUs (Intel Xeon).", "r²SCAN relaxation in a fixed cell, 3 runs (2×2×2 k-mesh): from 76 s (63 atoms, 4 steps) to 3.4 min (62 atoms, 7 steps) on 4 vCPUs (Intel Xeon), summing to 6.0 min.", "r²SCAN single point (62 atoms, 2×2×2 k-mesh, spin-polarised): 32 s on 16 vCPUs (AMD EPYC).", "r²SCAN single point, 8 runs: from 5 s (7 atoms, 144 k-points) to 76 s (62 atoms, 2×2×2 k-mesh, spin-polarised) on 4 vCPUs, summing to 5.9 min.", "Together these used 63 vCPU-minutes.", "Its runs, timed or not, include those on the perfect crystal, but not any shared ones behind its element's energy."]}}